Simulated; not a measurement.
{"formula": "NdMn2Si2", "space_group": "I4/mmm", "property": "magnetic moments under pressure", "method": {"name": "r²SCAN, from cells of slightly less and more volume with the shape and atoms relaxed, at 0 K", "program": "our DFT code", "known_error": "In our tests of r²SCAN on three strongly magnetic metals, the net moment's fall with pressure was within 12% of the measured one in two of them, but three times too small in YFe₂, and in 29 crystals whose d ln m/d ln V was 1 or more, another meta-GGA found no magnetic order in half, and typically differed by a factor of two in the rest; none of those tests used our PAW files with 4f in the core."}, "notes": ["r²SCAN can give V, Cr or Mn moments that are too large, or that the real metal lacks, and may then make it far too soft. In one test, on ten metals in which a third or more of the atoms were of those elements and had at least 1 μB, three bulk moduli were 24 to 43% below the measured ones, and the rest within 18%.", "The remaining notes are on the crystal's structure and ground state.", "Nd is calculated as trivalent, with its 4f electrons held in the core, so their moment and levels are left out. Its PAW file is pslibrary's, regenerated with an added f projector that was set by agreement with VASP.", "r²SCAN can give a metal moments that are too large, or that the real one lacks, and can choose the wrong order.", "r²SCAN's large moments on Mn made several metals' volumes over 5% too large in our tests."], "values": {"log_moment_slope_with_log_volume": 0.79, "hydrostatic_bulk_modulus_GPa": 91.1}, "structure": {"cell": {"a": 4.123, "c": 10.457}, "sites": [["Nd", "2a", 0, 0, 0], ["Mn", "4d", 0, 0.5, 0.25], ["Si", "4e", 0, 0, 0.3826]], "relaxed_in": "r²SCAN", "starting_structure": "a measured one from the Crystallography Open Database"}, "ground_state": {"method": "r²SCAN", "program": "our DFT code", "energy_above_hull_meV_per_atom": 0, "magnetic_order_without_4f_moments": "antiferromagnetic"}, "notes_on_the_results": {"notes": ["With 2% less and more volume (steps of 0.02 in ln V), and the shape and atoms relaxed, in the same magnetic order, the pressure changes by +1.90 and −1.75 GPa, which is a bulk modulus of 91.1 GPa. Each 1% of volume changes a by 0.32% and c by 0.36%.", "The integral of the spin density's size, which is 1.60 μB per atom, changes by −1.61% when squeezed and by +1.54% when stretched, so d ln m/d ln V is 0.79."]}, "run_times": {"this_property": ["Our DFT code, r²SCAN relaxation in a fixed cell, 5 runs (5 atoms, 972 k-points, spin-polarised): from 12 s (2 steps) to 18 s (3 steps) on 16 vCPUs (AMD EPYC), summing to 75 s."]}}